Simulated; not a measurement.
{"formula": "CoP2", "space_group": "P2_1/c", "property": "relaxed structure and ground state", "method": {"name": "AM05", "program": "VASP 6.6.1", "in_general": "The crystal is relaxed with density functional theory in VASP, a plane-wave PAW code, using AM05, a GGA functional, with spin. DFT starts from a learned potential's guess (PET-MAD or PET-OMat) where that lies near the starting structure, and from the starting structure too where the guess goes far. A few collinear magnetic orders are tried wherever a moment survives, and the relaxation keeps the starting symmetry unless such an order lowers it. All this is at 0 K, for perfectly ordered crystals, without zero-point energy, spin–orbit coupling, a Hubbard U or long-range dispersion forces. VASP gives the energies, forces and stresses, and our own optimiser moves the atoms and the cell, with the stress corrected for the finite cutoff."}, "values": {"volume_Å3_per_atom": 12.54, "density_g_per_cm3": 5.33, "formation_energy_eV_per_atom": -0.671, "band_gap_eV": 0.51, "least_direct_gap_eV": 0.51, "magnetic_order": "none"}, "structure": {"cell": {"a": 5.46, "b": 5.473, "c": 5.543, "beta": 114.65}, "sites": [["Co", "4e", 0.2277, 0.001, 0.2095], ["P", "4e", 0.1604, 0.1298, 0.816], ["P", "4e", 0.3426, 0.6286, 0.1286]], "relaxed_in": "AM05", "starting_structure": "a measured one from the Crystallography Open Database", "before_relaxation": {"space_group": "P2_1/c", "cell": {"a": 5.551, "b": 5.549, "c": 5.614, "beta": 114.71}, "sites": [["Co", "4e", 0.2292, 0.0012, 0.2141], ["P", "4e", 0.1617, 0.1279, 0.818], ["P", "4e", 0.341, 0.6267, 0.1352]]}}, "measured": ["Measured at an unlisted temperature: a = 5.551 Å, b = 5.549 Å, c = 5.614 Å and β = 114.71° (Jeitschko et al., Journal of Solid State Chemistry 52, 320, 1984; COD 1536136). The relaxed volume is 4.2% smaller. In the measured cell, the relaxed fractional coordinates put every atom within 0.05 Å of its measured place."], "notes_on_the_results": {"notes": ["Relaxed CoP₂: space group P2_1/c, 12 atoms in the primitive cell, 12.54 Å³ per atom, 5.33 g/cm³", "Neighbours: Co has 6 P at 2.17 to 2.25 Å and 1 Co at 2.60 Å [CoP₆ octahedron, angles 79 to 107°]. P1 has 3 Co (1 at 2.17 and 2 at 2.18 Å) and 1 P at 2.22 Å. P2 has 1 P at 2.22 Å and 3 Co (1 at 2.23, 1 at 2.24 and 1 at 2.25 Å).", "Formation energy: −0.671 eV per atom, from ferromagnetic hcp Co (space group P6_3/mmc) and black P (space group Cmce; measured enthalpies start from red P or else from white P, which lies higher).", "Magnetism: no moments survive from a start with parallel spins.", "Band gap (AM05): 0.51 eV, direct, at the zone-boundary point k = (0.5, 0, 0). The conduction bands are as low at a point near k = (0.18, 0.43, 0.23), to within 0.01 eV. Here k is in the reciprocal axes of the conventional cell."]}, "run_times": {"this_calculation": ["The learned potential PET-OMat, first guess at the structure, which DFT may not use (12 atoms): 7 s on 4 vCPUs (Intel Xeon).", "VASP, AM05 single point, 3 runs (12 atoms): from 46 s (36 k-points, spin-polarised, light settings) to 59 s (192 k-points) on 16 vCPUs (AMD EPYC), summing to 2.5 min.", "The learned potential PET-OMat, finite-difference Hessian to precondition DFT's relaxation (12 atoms): 12 s on 4 vCPUs (Intel Xeon).", "VASP, AM05 relaxation (12 atoms, 72 k-points, 4 steps): 2.2 min on 16 vCPUs (Intel Xeon).", "VASP, AM05 single point with band energies (12 atoms, 144 k-points, bands at 337 k-points): 5.7 min on 16 vCPUs (Intel Xeon).", "Together these used 2.8 vCPU-hours."]}}